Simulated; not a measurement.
{"formula": "Rb2NbCl5F", "space_group": "I4mm", "property": "Bader charges", "method": {"name": "r²SCAN+rVV10, with Bader's analysis of the density", "program": "our DFT code", "known_error": "In our tests on over 100 crystals, our DFT code's and VASP's mean charges of an element differed by 0.01 e in the median, and by about 0.3 e at most, in perchlorates, where our DFT code's match a calculation with all the electrons."}, "notes": ["A Bader charge is not an oxidation state: in a salt it's usually smaller, and in an alloy it also counts how the atoms share the space.", "Our own script averages the atoms' charges, and gives any maximum of the density on a bond between two like atoms of a non-metal or metalloid to those atoms.", "The remaining notes are on the crystal's structure and ground state.", "Without a U, the gap in r²SCAN+rVV10 of a compound with moments on an open d shell can be several times too narrow.", "r²SCAN+rVV10 can choose the wrong magnetic order, or give one to a crystal that really has none."], "structure": {"cell": {"a": 7.217, "c": 9.234}, "sites": [["Rb", "4b", 0, 0.5, 0], ["Nb", "2a", 0, 0, 0.2509], ["Cl", "2a", 0, 0, 0.9931], ["Cl", "8c", 0.2401, 0.2401, 0.2498], ["F", "2a", 0, 0, 0.4561]], "relaxed_in": "r²SCAN+rVV10", "starting_structure": "a calculated one from the Alexandria database"}, "values": {"mean_charges_e": {"Rb": 0.88, "Nb": 2.31, "Cl": -0.68, "F": -0.68}, "mean_basin_volumes_Å3": {"Rb": 27.5, "Nb": 11.6, "Cl": 30.8, "F": 18.8}}, "ground_state": {"method": "r²SCAN+rVV10", "program": "our DFT code", "energy_above_hull_meV_per_atom": 7, "magnetic_order": "antiferromagnetic"}, "run_times": {"this_property": ["Our DFT code, r²SCAN+rVV10 single point with Bader charges (18 atoms, 96 k-points, spin-polarised): 52 s on 16 vCPUs (Intel Xeon)."]}}